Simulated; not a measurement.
{"formula": "Ag3Bi3SnS8", "space_group": "R-3m", "property": "electric field gradients and quadrupole couplings", "method": {"name": "r²SCAN", "program": "dft", "known_error": "In our tests on 74 crystals, 83 quadrupole couplings of various elements lay typically 10% from the measured ones, and within 25% four times in five, though small ones can be far off."}, "notes": ["The gradients are for atoms at rest. Vzz is the tensor's principal value of largest size. A coupling is the size of eQVzz/h, for the isotope's tabulated quadrupole moment Q (Stone, IAEA, INDC(NDS)-0833, 2021, and for Bi arXiv:2503.19488). A site's number counts its element's sites in the structure's order. The gradients are calculated with harder PAW data than usual, which can change the gradients at elements other than Bi by about a tenth.", "Spin–orbit coupling is left out, which can move the gradients at and beside Bi and Sn. In our tests it moved some heavy elements' by next to nothing, and Bi's in Bi₂Se₃ by over half.", "The remaining notes are on the crystal's structure and ground state.", "r²SCAN puts Cu's and Ag's filled d levels too high, so such a compound's gap is typically 0.6 to 1.1 eV too narrow, and can close.", "With spin–orbit coupling a gap in r²SCAN is usually too narrow, so it needn't be nearer the real one than the gap without."], "structure": {"cell": {"a": 7.962, "c": 19.09}, "sites": [["Ag", "9d", 0.5, 0, 0.5], ["Bi", "9e", 0.5, 0, 0], ["Sn", "3a", 0, 0, 0], ["S", "6c", 0, 0, 0.2481], ["S", "18h", 0.1522, 0.8478, 0.0801]], "relaxed_in": "r²SCAN", "starting_structure": "a calculated one from the Alexandria database"}, "values": {"sites": {"Ag": {"Vzz_1e21_V_per_m2": -0.66, "asymmetry": 0.28}, "Bi": {"Vzz_1e21_V_per_m2": 6.34, "asymmetry": 0.35, "Vzz_axis": "at 71° to its shortest bond (to S)", "isotope": "209Bi", "quadrupole_coupling_size_MHz": 64.7, "highest_NQR_line_MHz": 10.7}, "Sn": {"Vzz_1e21_V_per_m2": -0.38, "asymmetry": 0.0}, "S1": {"Vzz_1e21_V_per_m2": 0.28, "asymmetry": 0.0, "isotope": "33S", "quadrupole_coupling_size_MHz": 0.463, "highest_NQR_line_MHz": 0.232}, "S2": {"Vzz_1e21_V_per_m2": 2.9, "asymmetry": 0.19, "isotope": "33S", "quadrupole_coupling_size_MHz": 4.86, "highest_NQR_line_MHz": 2.45}}}, "ground_state": {"method": "r²SCAN", "program": "dft", "energy_above_hull_meV_per_atom": 8, "magnetic_order": "none"}, "notes_on_the_results": {"notes": ["By Löwdin's projections, Bi's p orbital along the axis of Vzz holds 0.71 electrons, and the two across it 0.73 each on average. These counts move charge from anions to cations, so they compare only between sites with like neighbours, and to about 0.03 electron. In our tests an imbalance of under 0.2 electron followed the gradient poorly."]}, "run_times": {"this_property": ["r²SCAN single point with electric field gradients (15 atoms, 5×5×5 k-mesh, 800 eV cutoff): 29 s on 4 vCPUs (AMD EPYC).", "r²SCAN single point (15 atoms, 5×5×5 k-mesh): 19 s on 4 vCPUs (AMD EPYC).", "Together these used 3.2 vCPU-minutes."]}}